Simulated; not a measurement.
{"formula": "Ba5Y2Al2ZrO13", "space_group": "P6_3/mmc", "property": "effective masses", "method": {"name": "r²SCAN without spin–orbit coupling or phonons, as the bare bands' conductivity masses, averaged over each edge's carriers at 300 K", "program": "The DFT code and BoltzTraP2 26.3.1", "known_error": "We have no test on bands as narrow as its holes', whose masses depend strongly on the functional, and whose real carriers often hop as small polarons, while in our tests the electrons' masses of 12 semiconductors were 8% off HSE06's."}, "notes": ["A carrier's mass is the harmonic mean over directions.", "The distance to the next band is the least at one k-point, among the states within 0.1 eV of the edge.", "The remaining notes are on the crystal's structure and ground state.", "The gap in r²SCAN is typically 20 to 30% too narrow, by our tests."], "values": {"electron_mass_mₑ": 1.0, "electron_masses_by_direction_mₑ": {"in the ab plane": 0.78, "along c": 2.3}, "electron_density_of_states_mass_mₑ": 0.99, "effective_density_of_conduction_states_at_300_K_per_cm3": 2.5e+19, "conduction_bottom_at": "Γ", "distance_to_the_next_conduction_band_eV": 0.0, "hole_mass_mₑ": 3.1, "hole_masses_by_direction_mₑ": {"in the ab plane": 2.3, "along c": 11}, "hole_density_of_states_mass_mₑ": 3.5, "effective_density_of_valence_states_at_300_K_per_cm3": 1.7e+20, "valence_top_at": "Γ", "distance_to_the_next_valence_band_eV": 0.0}, "structure": {"cell": {"a": 5.976, "c": 25.048}, "sites": [["Ba", "2c", "1/3", "2/3", 0.25], ["Ba", "4e", 0, 0, 0.137], ["Ba", "4f", "1/3", "2/3", 0.5412], ["Y", "4f", "1/3", "2/3", 0.104], ["Al", "4f", "1/3", "2/3", 0.6812], ["Zr", "2a", 0, 0, 0], ["O", "2d", "1/3", "2/3", 0.75], ["O", "12k", 0.1621, 0.3242, 0.05], ["O", "12k", 0.4943, 0.9886, 0.6585]], "relaxed_in": "r²SCAN", "starting_structure": "a calculated one from the Materials Project"}, "ground_state": {"method": "r²SCAN", "program": "dft", "energy_above_hull_meV_per_atom": 15, "magnetic_order": "none"}, "notes_on_the_results": {"notes": ["Two bands meet at the valence top, to within 5 meV."]}, "run_times": {"this_property": ["r²SCAN single point with band energies, 5 runs (46 atoms, 16 k-points): from 15 s (bands at 16 k-points) to 2.9 min (bands at 320 k-points) on 16 vCPUs (AMD EPYC), summing to 5.5 min.", "r²SCAN single point with band energies (46 atoms, 16 k-points, bands at 1 k-point): 22 s on 4 vCPUs (AMD EPYC).", "BoltzTraP2, band interpolation and Boltzmann transport (46 atoms, 21 bands, 95 irreducible k-points): 4 s on 4 vCPUs (AMD EPYC).", "Together these used 90 vCPU-minutes."]}}